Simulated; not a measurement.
{"formula": "C", "space_group": "P6_3/mmc", "property": "relaxed structure and ground state", "method": {"name": "BEEF-vdW", "program": "VASP 6.6.1", "in_general": "The crystal is relaxed with density functional theory in VASP, a plane-wave PAW code, using BEEF-vdW, a nonlocal van der Waals functional that was trained on molecules, solids and surfaces, with spin. DFT starts from a learned potential's guess (PET-MAD or PET-OMat) where that lies near the starting structure, and from the starting structure too where the guess goes far. A few collinear magnetic orders are tried wherever a moment survives, and the relaxation keeps the starting symmetry unless such an order lowers it. All this is at 0 K, for perfectly ordered crystals, without zero-point energy, spin–orbit coupling or a Hubbard U. VASP gives the energies, forces and stresses, and our own optimiser moves the atoms and the cell, with the stress corrected for the finite cutoff."}, "values": {"volume_Å3_per_atom": 9.74, "density_g_per_cm3": 2.05, "formation_energy_eV_per_atom": 0.0, "band_gap_eV": 0.0, "magnetic_order": "none"}, "structure": {"cell": {"a": 2.465, "c": 7.405}, "sites": [["C", "2b", 0, 0, 0.25], ["C", "2c", "1/3", "2/3", 0.25]], "relaxed_in": "BEEF-vdW", "starting_structure": "a measured one from the Crystallography Open Database", "before_relaxation": {"space_group": "P6_3/mmc", "cell": {"a": 2.464, "c": 6.711}, "sites": [["C", "2b", 0, 0, 0.25], ["C", "2c", "1/3", "2/3", 0.25]]}}, "measured": ["Measured at an unlisted temperature: a = 2.464 Å and c = 6.711 Å (Trucano and Chen, Nature, 1975; COD 9011577). The relaxed volume is 10.4% larger."], "notes_on_the_results": {"notes": ["Relaxed C: space group P6_3/mmc, 4 atoms in the primitive cell, 9.74 Å³ per atom, 2.05 g/cm³", "Neighbours: C1 has 3 C at 1.42 Å. C2 has 3 C at 1.42 Å.", "The strongest bonds, judged by their lengths, form layers, and the shortest contact between those is C–C at 3.70 Å.", "DFT ends in this structure both from the starting structure and from a learned potential's guess.", "Formation energy: 0.000 eV per atom, from graphite (space group P6_3/mmc).", "Magnetism: no moments survive from a start with parallel spins.", "Band gap (BEEF-vdW): none, or under 0.05 eV, as the valence and conduction bands touch or nearly do. The density of states at the Fermi level, averaged over about 0.1 eV, is under 0.02 per eV per atom."]}, "run_times": {"this_calculation": ["VASP, BEEF-vdW single point, 2 runs (4 atoms, 192 k-points, spin-polarised, light settings): 13 to 15 s each on 16 vCPUs.", "The learned potential PET-OMat, finite-difference Hessian to precondition DFT's relaxation, 5 runs (4 atoms): 9 to 10 s each on 4 vCPUs (AMD EPYC), summing to 49 s.", "VASP, BEEF-vdW relaxation, 5 runs (4 atoms): from 19 s (147 k-points, 3 steps) to 74 s (3,872 k-points, 5 steps) on 16 vCPUs, summing to 2.9 min.", "VASP, BEEF-vdW single point with band energies (4 atoms, 845 k-points, bands at 934 k-points): 69 s on 16 vCPUs (AMD EPYC).", "Together these used 75 vCPU-minutes."]}}